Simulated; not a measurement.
{"series": "Ions by the loss of OH from Nb(NtBu)(OH)ₙ, in the gas", "what_changes": "the number of OH ligands, n", "about": "These values are gathered from the members' own records, and the series may have further members that aren't given here. A pair of members is compared in the methods that have both. The methods disagree on it if two put it in opposite orders, each by more than any stated margin, and it's otherwise too close to tell if one is within that margin. Signs are counted likewise. A percentage is null where the mean size is within the margin. Agreement between methods doesn't show that they're right.", "quantities": [{"quantity": "the threshold at 0 K of dissociative attachment, with the electron on what is lost, in eV", "methods_and_checks": ["A threshold is the least energy that an electron has to bring for the parts at rest, with no barrier or resonance calculated, and a negative one means that the step gives out energy. Single points in PySCF, in a triple-zeta basis with diffuse functions (quadruple zeta for CCSD(T)), on ωB97X-D3(BJ) structures, with a shared spin–orbit shift and, unless the value is vertical, zero-point energy. A member may never have been made. Each ion has the lowest form that any start reached. Other isomers weren't searched for, and may lie lower. Thresholds of attachment aren't checked against measurements."], "members": [{"member": "e⁻ + Nb(NtBu)(OH) → Nb(NtBu) + OH⁻", "note": "The singlet of Nb(NtBu)(OH) lies too close to its triplet to be sure of its spin.", "ωB97M-V": 3.17, "PBE0-D3(BJ)": 3.06, "r²SCAN-D4": 3.12, "B2GP-PLYP-D3(BJ)": 3.15, "CCSD(T)": 3.11}, {"member": "e⁻ + Nb(NtBu)(OH)2 → Nb(NtBu)(OH) + OH⁻", "note": "The singlet of Nb(NtBu)(OH) lies too close to its triplet to be sure of its spin.", "ωB97M-V": 3.67, "PBE0-D3(BJ)": 3.64, "r²SCAN-D4": 3.66, "B2GP-PLYP-D3(BJ)": 3.67}, {"member": "e⁻ + Nb(NtBu)(OH)3 → Nb(NtBu)(OH)2 + OH⁻", "ωB97M-V": 3.3, "PBE0-D3(BJ)": 3.37, "r²SCAN-D4": 3.41, "B2GP-PLYP-D3(BJ)": 3.35}], "agreement": {"margin": 0.05, "all methods": {"on_each_member's_sign": {"agree": 3, "disagree": 0}, "on_each_pair's_order": {"agree": 3, "disagree": 0}}, "PBE0-D3(BJ) against ωB97M-V": {"on_each_member's_sign": {"agree": 3, "disagree": 0}, "on_each_pair's_order": {"agree": 3, "disagree": 0}, "mean_difference": -0.0233, "mean_absolute_difference_as_percent_of_the_mean_size": 2.1, "mean_absolute_difference_in_changes_between_members_as_percent_of_their_mean_size": 36.0}, "r²SCAN-D4 against ωB97M-V": {"on_each_member's_sign": {"agree": 3, "disagree": 0}, "on_each_pair's_order": {"agree": 3, "disagree": 0}, "mean_difference": 0.0167, "mean_absolute_difference_as_percent_of_the_mean_size": 1.7, "mean_absolute_difference_in_changes_between_members_as_percent_of_their_mean_size": 32.0}, "B2GP-PLYP-D3(BJ) against ωB97M-V": {"on_each_member's_sign": {"agree": 3, "disagree": 0}, "on_each_pair's_order": {"agree": 3, "disagree": 0}, "mean_difference": 0.01, "mean_absolute_difference_as_percent_of_the_mean_size": 0.7, "mean_absolute_difference_in_changes_between_members_as_percent_of_their_mean_size": 14.0}}}, {"quantity": "the threshold at 0 K of dissociative ionisation, in eV", "methods_and_checks": ["A threshold is the least energy that an electron has to bring for the parts at rest, with no barrier or resonance calculated, and a negative one means that the step gives out energy. Single points in PySCF, in a triple-zeta basis with diffuse functions (quadruple zeta for CCSD(T)), on ωB97X-D3(BJ) structures, with a shared spin–orbit shift and, unless the value is vertical, zero-point energy. A member may never have been made. Each ion has the lowest form that any start reached. Other isomers weren't searched for, and may lie lower. The check that follows covers only the members that are marked as within it. On 16 measured thresholds of dissociative ionisation (of halomethanes, three hydrides and three carbonyls), ωB97M-V is off by a mean of 0.25 eV (2.1%), which passes the limit of 3% that was set beforehand, as do its trends."], "members": [{"member": "e⁻ + Nb(NtBu)(OH) → Nb(NtBu)⁺ + OH + 2 e⁻", "note": "The singlet of Nb(NtBu)(OH) lies too close to its triplet to be sure of its spin.", "ωB97M-V": 11.14, "PBE0-D3(BJ)": 11.12, "r²SCAN-D4": 11.21, "B2GP-PLYP-D3(BJ)": 11.28, "CCSD(T)": 11.36}, {"member": "e⁻ + Nb(NtBu)(OH)2 → Nb(NtBu)(OH)⁺ + OH + 2 e⁻", "ωB97M-V": 11.65, "PBE0-D3(BJ)": 11.46, "r²SCAN-D4": 11.5, "B2GP-PLYP-D3(BJ)": 11.54}, {"member": "e⁻ + Nb(NtBu)(OH)3 → Nb(NtBu)(OH)2⁺ + OH + 2 e⁻", "ωB97M-V": 11.8, "PBE0-D3(BJ)": 11.64, "r²SCAN-D4": 11.67, "B2GP-PLYP-D3(BJ)": 11.7}], "agreement": {"margin": 0.05, "all methods": {"on_each_member's_sign": {"agree": 3, "disagree": 0}, "on_each_pair's_order": {"agree": 3, "disagree": 0}}, "PBE0-D3(BJ) against ωB97M-V": {"on_each_member's_sign": {"agree": 3, "disagree": 0}, "on_each_pair's_order": {"agree": 3, "disagree": 0}, "mean_difference": -0.123, "mean_absolute_difference_as_percent_of_the_mean_size": 1.1, "mean_absolute_difference_in_changes_between_members_as_percent_of_their_mean_size": 25.8}, "r²SCAN-D4 against ωB97M-V": {"on_each_member's_sign": {"agree": 3, "disagree": 0}, "on_each_pair's_order": {"agree": 3, "disagree": 0}, "mean_difference": -0.07, "mean_absolute_difference_as_percent_of_the_mean_size": 1.0, "mean_absolute_difference_in_changes_between_members_as_percent_of_their_mean_size": 33.3}, "B2GP-PLYP-D3(BJ) against ωB97M-V": {"on_each_member's_sign": {"agree": 3, "disagree": 0}, "on_each_pair's_order": {"agree": 3, "disagree": 0}, "mean_difference": -0.0233, "mean_absolute_difference_as_percent_of_the_mean_size": 1.0, "mean_absolute_difference_in_changes_between_members_as_percent_of_their_mean_size": 37.9}}}, {"quantity": "the threshold at 0 K of dissociative attachment, with the electron on what remains, in eV", "methods_and_checks": ["A threshold is the least energy that an electron has to bring for the parts at rest, with no barrier or resonance calculated, and a negative one means that the step gives out energy. Single points in PySCF, in a triple-zeta basis with diffuse functions (quadruple zeta for CCSD(T)), on ωB97X-D3(BJ) structures, with a shared spin–orbit shift and, unless the value is vertical, zero-point energy. A member may never have been made. Each ion has the lowest form that any start reached. Other isomers weren't searched for, and may lie lower. Thresholds of attachment aren't checked against measurements."], "members": [{"member": "e⁻ + Nb(NtBu)(OH) → Nb(NtBu)⁻ + OH", "note": "The singlet of Nb(NtBu)(OH) lies too close to its triplet to be sure of its spin. In the reference determinant of CCSD(T), Nb(NtBu)⁻ is a mixture of spins (⟨S²⟩ is 2.29, against 2.00 for a pure triplet), which makes CCSD(T) and B2GP-PLYP-D3(BJ) less sure.", "ωB97M-V": 3.95, "PBE0-D3(BJ)": 3.93, "r²SCAN-D4": 4.04, "B2GP-PLYP-D3(BJ)": 4.13, "CCSD(T)": 3.84}, {"member": "e⁻ + Nb(NtBu)(OH)2 → Nb(NtBu)(OH)⁻ + OH", "note": "The doublet of Nb(NtBu)(OH)⁻ lies too close to its quartet to be sure of its spin.", "ωB97M-V": 4.51, "PBE0-D3(BJ)": 4.34, "r²SCAN-D4": 4.42, "B2GP-PLYP-D3(BJ)": 4.66}, {"member": "e⁻ + Nb(NtBu)(OH)3 → Nb(NtBu)(OH)2⁻ + OH", "ωB97M-V": 4.23, "PBE0-D3(BJ)": 4.33, "r²SCAN-D4": 4.42, "B2GP-PLYP-D3(BJ)": 4.37}], "agreement": {"margin": 0.05, "all methods": {"on_each_member's_sign": {"agree": 3, "disagree": 0}, "on_each_pair's_order": {"agree": 2, "disagree": 0, "too_close_to_tell": 1}}, "PBE0-D3(BJ) against ωB97M-V": {"on_each_member's_sign": {"agree": 3, "disagree": 0}, "on_each_pair's_order": {"agree": 2, "disagree": 0, "too_close_to_tell": 1}, "mean_difference": -0.03, "mean_absolute_difference_as_percent_of_the_mean_size": 2.3, "mean_absolute_difference_in_changes_between_members_as_percent_of_their_mean_size": 48.2}, "r²SCAN-D4 against ωB97M-V": {"on_each_member's_sign": {"agree": 3, "disagree": 0}, "on_each_pair's_order": {"agree": 2, "disagree": 0, "too_close_to_tell": 1}, "mean_difference": 0.0633, "mean_absolute_difference_as_percent_of_the_mean_size": 2.9, "mean_absolute_difference_in_changes_between_members_as_percent_of_their_mean_size": 50.0}, "B2GP-PLYP-D3(BJ) against ωB97M-V": {"on_each_member's_sign": {"agree": 3, "disagree": 0}, "on_each_pair's_order": {"agree": 3, "disagree": 0}, "mean_difference": 0.157, "mean_absolute_difference_as_percent_of_the_mean_size": 3.7, "mean_absolute_difference_in_changes_between_members_as_percent_of_their_mean_size": 7.1}}}]}